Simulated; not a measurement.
{"material": "P4/mmm TiAlN₂(110) [rock salt (100)] on Cmcm Y₃Ge₄(001)", "family": "joints between two conductors", "design": {"substrate": "Y3Ge4", "film": "TiAlN2", "fit": 1}, "method": "One abrupt interface between two stoichiometric slabs in vacuum, at 0 K, with the film strained to the substrate. Indices are on the axes of each space group's standard setting. Each crystal was relaxed beforehand in r²SCAN+rVV10 in VASP. The learned potential PET-MAD ranked its faces and endings, and with D3 chose the arrangement, and but for magnetic metals and some other magnets set the film's thinning and inner displacements and each slab's far face, which DFT holds as they are. r²SCAN+rVV10 in our DFT code (PAW, 480 eV, dipole correction) relaxed up to 6 Å on each side of the interface, and the same atoms of each slab alone, for up to three pairs of endings. The values are those of the pair with the highest work of separation less the cost of its two cuts, which is the potential's less what the bare slabs gain in DFT.", "check_against_measurements": {"summary": "The works were compared with published values for 30 pairs. The 6 pairs of solid elements, whose values rest on estimated surface energies, were 0.27 J/m² off (root mean square), but the 24 of a metal on a carbide, nitride or boride, mostly measured as liquid drops and then raised by 28% (the median by which the solid metals' calculated surface energies exceed their liquids' measured surface tensions), were 1.3 J/m² too high on average, and their differences hardly beat predicting none (1.15 against 1.26 J/m²). The work functions of 41 faces, nearly all of elements, were 0.31 eV off, and 0.11 eV too low on average. Works between other compounds, and the distance, are unchecked. About a fifth of the library was added after this comparison: most of its magnets, ordered alloys and semimetals, every crystal of over 24 atoms, and those with Pr, Nd or a noble gas.", "properties": {"work of separation": {"bar": "missed, with an error in a change of 1.18 J/m², against a bar of 0.45 and 1.44 for predicting no change", "least_change_taken_as_resolved": "1.45 J/m²"}, "contact potential": {"bar": "missed, with an error in a change of 0.41 eV, against a bar of 0.30 and 0.82 for predicting no change", "least_change_taken_as_resolved": "0.45 eV"}}}, "warnings": ["TiAlN₂ is a small ordered cell, which stands for a crystal whose mixed atoms are usually disordered.", "Nothing tests how far the two crystals would react in time, or whether this interface could be grown. Other faces, endings or oxygen contents can give very different values."], "substrate": {"formula": "Y3Ge4", "space_group": "Cmcm", "lattice_lengths_A": [4.066, 10.633, 14.208], "face": "(001)", "cells_in_the_ending": 1, "outer_planes_before_relaxing": "Ge, YGe at 1.5 Å", "on_the_relaxed_bare_face": "each element's outermost atom lies at a depth of 0.0 Å for Ge and 1.1 Å for Y", "bare_work_function_eV": 4.44}, "film": {"formula": "TiAlN2", "space_group": "P4/mmm", "lattice_lengths_A": [2.923, 2.923, 4.207], "face": "(110)", "cells_in_the_ending": 1, "outer_planes_before_relaxing": "TiAlN₂, TiAlN₂ at 2.1 Å", "on_the_relaxed_bare_face": "each element's outermost atom lies at a depth of 0.0 Å for N, 0.2 Å for Ti and 0.2 Å for Al", "note": "The lattice lengths are the unstrained crystal's, and the bare levels the strained film's.", "bare_work_function_eV": 2.43}, "fit": "5 cells of TiAlN₂(110) on 4 of Y₃Ge₄(001), with [1-10] along [100], in 86.5 Å² and 176 atoms; the film is strained by +1.1% and −1.6% in the plane and +0.3% along its normal", "values": {"work_of_separation_J_per_m2": 1.07, "shortest_distance_across_A": 2.51, "contact_potential_eV": -2.01}, "standard_errors": {"work_of_separation_J_per_m2": 0.01, "contact_potential_eV": 0.73, "shortest_distance_across_A": 0.02}, "definitions": {"work_of_separation_J_per_m2": "The energy to part the interface into two relaxed slabs, with the film still strained.", "shortest_distance_across_A": "The shortest distance between an atom of the substrate and one of the film.", "contact_potential_eV": "The film's work function less the substrate's, on the bare faces that join.", "standard_errors": "Rough allowances for tied endings, a field in a slab, charge in r²SCAN's bands or a semimetal's gap on the k-mesh. They aren't statistical, and leave out the method's own error."}, "search": ["the learned potential PET-MAD, with D3's dispersion, relaxed 30 placings of 3 pairs of endings, and has a work of separation of 1.03 J/m² for this one", "Y₃Ge₄ ends, before relaxing and in one cell of its face, in Ge, YGe at 1.5 Å", "TiAlN₂ ends, before relaxing and in one cell of its face, in TiAlN₂, TiAlN₂ at 2.1 Å", "TiAlN₂'s indices are on its ordered cell's axes, and its (110) is the (100) face of its parent rock salt"], "other_endings": ["in the same DFT with Y₃Ge₄ ending in YGe, YGe at 2.2 Å, which ranks 0.03 J/m² behind: contact potential −0.55 eV and work of separation 1.10 J/m², with a bare work function of 2.99 eV for Y₃Ge₄ and N–Y nearest across (its joined cell's furthest atom, of Ge, moved 0.43 Å)", "in the same DFT with Y₃Ge₄ ending in YGe, Ge at 1.5 Å, YGe at 3.0 Å, which ranks 0.07 J/m² behind: contact potential −1.67 eV and work of separation 1.14 J/m², with a bare work function of 4.10 eV for Y₃Ge₄ and N–Y nearest across (its joined cell's furthest atom, of Ge, moved 0.82 Å)", "another pair of endings ties with the first, in this ranking or in the potential's alone, so its values could have come first"], "bonding": "shortest distance across 2.51 Å (Al–Ge, the film's atom first); contacts within 1.17 times their covalent radii and 0.7 Å of both atoms' shortest: Al–Ge 2.3 per nm² at 2.51–2.58 Å, Ti–Ge 2.3 per nm² at 2.70–2.88 Å, N–Y 1.2 per nm² at 2.82 Å, Ti–Y 1.2 per nm² at 3.76 Å", "structure": {"cell_A": [[4.066, 0.0, 0.0], [0.0, 21.267, 0.0], [0.0, 0.0, 38.4]], "symbols": "Y Ge Y Ge Ge Y Ge Y Ge Y Ge Ge Y Ge Y Ge Y Ge Ge Y Ge Y Ge Y Ge Ge Y Ge Y Ge Y Ge Ge Y Ge Y Ge Y Ge Ge Y Ge Y Ge Y Ge Ge Y Ge Y Ge Y Ge Ge Y Ge Al Ti N N Al Ti N N Al Ti N N Al Ti N N Al Ti N N Al Ti N N Al Ti N N Al Ti N N Al Ti N N Al Ti N N Al Ti N N Al Ti N N Al Ti N N Al Ti N N Al Ti N N Al Ti N N Al Ti N N Al Ti N N Al Ti N N Al Ti N N Al Ti N N Al Ti N N Al Ti N N Al Ti N N Al Ti N N Al Ti N N Al Ti N N Al Ti N N Al Ti N N Al Ti N N", "substrate_atoms": 56, "positions_from_the_learned_potential_A": [[2.03, 12.45, 6.56], [4.06, 14.59, 6.56], [2.03, 15.38, 8.62], [0.0, 12.99, 8.59], [4.07, 14.66, 10.64], [2.03, 12.41, 10.79], [0.0, 10.63, 12.18], [0.0, 14.15, 13.55], [2.03, 11.91, 13.72], [0.0, 11.14, 15.7], [2.03, 13.57, 15.73], [2.03, 12.05, 17.91], [4.07, 14.23, 17.81], [0.0, 10.74, 18.7], [0.0, 17.76, 6.56], [2.03, 19.9, 6.56], [0.0, 20.7, 8.62], [2.04, 18.31, 8.59], [2.03, 19.97, 10.64], [0.0, 17.73, 10.79], [2.03, 15.95, 12.18], [2.03, 19.46, 13.55], [4.07, 17.23, 13.72], [2.03, 16.51, 15.74], [4.06, 18.87, 15.79], [4.07, 17.38, 17.8], [2.03, 19.51, 18.44], [2.03, 16.21, 18.9], [2.03, 1.81, 6.56], [4.06, 3.95, 6.56], [2.03, 4.75, 8.62], [0.0, 2.36, 8.59], [4.07, 4.02, 10.64], [2.03, 1.78, 10.79], [0.0, 0.0, 12.18], [0.0, 3.51, 13.55], [2.03, 1.28, 13.72], [0.0, 0.44, 15.66], [2.04, 2.91, 15.66], [2.04, 1.19, 17.57], [0.01, 3.36, 17.82], [0.0, 0.54, 19.09], [0.0, 7.13, 6.56], [2.03, 9.27, 6.56], [0.0, 10.07, 8.62], [2.04, 7.67, 8.59], [2.03, 9.34, 10.64], [0.0, 7.09, 10.79], [2.03, 5.32, 12.18], [2.03, 8.83, 13.55], [4.07, 6.59, 13.72], [2.04, 5.8, 15.78], [0.0, 8.25, 15.61], [0.01, 6.6, 18.21], [2.03, 8.8, 17.65], [2.04, 5.21, 18.75], [0.0, 4.39, 31.62], [2.03, 2.26, 31.62], [0.0, 2.26, 31.84], [2.03, 4.39, 31.65], [2.04, 4.39, 29.63], [4.07, 2.26, 29.61], [2.03, 2.26, 29.66], [0.0, 4.39, 29.61], [0.0, 4.39, 27.57], [2.03, 2.26, 27.59], [0.0, 2.26, 27.57], [2.03, 4.39, 27.58], [2.03, 4.39, 25.52], [0.0, 2.27, 25.52], [2.03, 2.26, 25.53], [0.0, 4.39, 25.53], [0.0, 4.37, 23.41], [2.03, 2.27, 23.48], [4.07, 2.27, 23.44], [2.03, 4.38, 23.47], [2.04, 4.34, 21.25], [0.0, 2.21, 21.41], [2.03, 2.25, 21.33], [0.0, 4.38, 21.44], [0.0, 0.14, 31.62], [2.03, 19.28, 31.62], [0.0, 19.27, 31.84], [2.03, 0.13, 31.65], [2.04, 0.14, 29.63], [4.07, 19.27, 29.61], [2.03, 19.27, 29.66], [0.0, 0.14, 29.61], [0.0, 0.14, 27.57], [2.03, 19.27, 27.59], [0.0, 19.27, 27.57], [2.03, 0.14, 27.58], [2.04, 0.13, 25.52], [0.0, 19.26, 25.51], [2.03, 19.27, 25.52], [0.0, 0.13, 25.54], [0.0, 0.14, 23.5], [2.03, 19.26, 23.45], [4.07, 19.26, 23.43], [2.03, 0.13, 23.5], [2.03, 0.16, 21.38], [0.0, 19.29, 21.42], [2.03, 19.3, 21.18], [0.0, 0.11, 21.59], [0.0, 17.15, 31.62], [2.03, 15.02, 31.62], [0.0, 15.02, 31.84], [2.03, 17.15, 31.65], [2.04, 17.15, 29.63], [4.07, 15.02, 29.61], [2.03, 15.02, 29.66], [0.0, 17.15, 29.61], [0.0, 17.15, 27.57], [2.03, 15.02, 27.59], [0.0, 15.02, 27.57], [2.03, 17.15, 27.58], [2.04, 17.16, 25.52], [0.0, 15.03, 25.52], [2.03, 15.02, 25.53], [0.0, 17.15, 25.53], [0.0, 17.16, 23.44], [2.03, 15.04, 23.49], [4.07, 15.02, 23.44], [2.03, 17.15, 23.48], [2.04, 17.16, 21.26], [0.0, 15.05, 21.46], [2.04, 14.9, 21.39], [0.0, 17.14, 21.5], [0.0, 12.9, 31.62], [2.03, 10.77, 31.62], [0.0, 10.77, 31.84], [2.03, 12.89, 31.65], [2.04, 12.9, 29.63], [4.07, 10.77, 29.61], [2.03, 10.77, 29.66], [0.0, 12.9, 29.61], [0.0, 12.9, 27.57], [2.03, 10.77, 27.59], [0.0, 10.77, 27.57], [2.03, 12.9, 27.58], [2.04, 12.9, 25.53], [0.0, 10.77, 25.53], [2.03, 10.77, 25.54], [0.0, 12.9, 25.54], [0.0, 12.89, 23.46], [2.03, 10.78, 23.51], [4.07, 10.79, 23.45], [2.03, 12.89, 23.51], [2.04, 12.89, 21.43], [4.07, 10.77, 21.39], [2.03, 10.77, 21.37], [0.0, 12.89, 21.47], [0.0, 8.64, 31.62], [2.03, 6.52, 31.62], [0.0, 6.51, 31.84], [2.03, 8.64, 31.65], [2.04, 8.64, 29.63], [4.07, 6.51, 29.61], [2.03, 6.51, 29.66], [0.0, 8.64, 29.61], [0.0, 8.64, 27.57], [2.03, 6.51, 27.59], [0.0, 6.51, 27.57], [2.03, 8.64, 27.58], [2.04, 8.64, 25.53], [0.0, 6.5, 25.52], [2.03, 6.51, 25.53], [0.0, 8.64, 25.53], [0.0, 8.65, 23.49], [2.03, 6.48, 23.47], [4.07, 6.5, 23.42], [2.03, 8.65, 23.53], [2.04, 8.67, 21.51], [0.0, 6.54, 21.41], [2.03, 6.66, 21.36], [0.0, 8.66, 21.53]], "relaxed_positions_A": [[2.03, 12.45, 6.56], [4.06, 14.59, 6.56], [2.03, 15.38, 8.62], [0.0, 12.99, 8.59], [4.07, 14.66, 10.64], [2.03, 12.41, 10.79], [0.0, 10.63, 12.18], [0.0, 14.15, 13.55], [2.03, 11.91, 13.72], [0.0, 11.11, 15.67], [2.03, 13.56, 15.73], [2.03, 11.95, 17.91], [4.07, 14.16, 17.87], [0.0, 10.69, 18.77], [0.0, 17.76, 6.56], [2.03, 19.9, 6.56], [0.0, 20.7, 8.62], [2.04, 18.31, 8.59], [2.03, 19.97, 10.64], [0.0, 17.73, 10.79], [2.03, 15.95, 12.18], [2.03, 19.46, 13.55], [4.07, 17.23, 13.72], [2.03, 16.49, 15.73], [4.07, 18.86, 15.81], [4.07, 17.36, 17.81], [2.03, 19.5, 18.42], [2.03, 16.17, 18.91], [2.03, 1.81, 6.56], [4.06, 3.95, 6.56], [2.03, 4.75, 8.62], [0.0, 2.36, 8.59], [4.07, 4.02, 10.64], [2.03, 1.78, 10.79], [0.0, 0.0, 12.18], [0.0, 3.51, 13.55], [2.03, 1.28, 13.72], [0.0, 0.44, 15.67], [2.03, 2.86, 15.67], [2.03, 1.22, 17.62], [0.0, 3.39, 17.78], [0.0, 0.56, 19.12], [0.0, 7.13, 6.56], [2.03, 9.27, 6.56], [0.0, 10.07, 8.62], [2.04, 7.67, 8.59], [2.03, 9.34, 10.64], [0.0, 7.09, 10.79], [2.03, 5.32, 12.18], [2.03, 8.83, 13.55], [4.07, 6.59, 13.72], [2.03, 5.78, 15.73], [-0.0, 8.21, 15.66], [0.0, 6.57, 18.15], [2.03, 8.81, 17.68], [2.03, 5.18, 18.76], [0.0, 4.4, 31.7], [2.03, 2.28, 31.71], [-0.0, 2.27, 31.93], [2.03, 4.4, 31.73], [2.03, 4.4, 29.71], [4.07, 2.27, 29.69], [2.03, 2.27, 29.75], [-0.0, 4.4, 29.69], [0.0, 4.4, 27.65], [2.03, 2.27, 27.68], [-0.0, 2.28, 27.65], [2.03, 4.4, 27.66], [2.03, 4.4, 25.58], [0.0, 2.29, 25.54], [2.03, 2.27, 25.61], [0.0, 4.4, 25.6], [0.0, 4.39, 23.45], [2.03, 2.3, 23.49], [4.07, 2.29, 23.5], [2.03, 4.4, 23.56], [2.03, 4.34, 21.19], [0.0, 2.24, 21.46], [2.03, 2.26, 21.38], [0.0, 4.4, 21.49], [0.0, 0.15, 31.7], [2.03, 19.29, 31.71], [-0.0, 19.29, 31.93], [2.03, 0.15, 31.73], [2.03, 0.15, 29.71], [4.07, 19.29, 29.69], [2.03, 19.29, 29.75], [-0.0, 0.15, 29.69], [0.0, 0.15, 27.65], [2.03, 19.29, 27.68], [-0.0, 19.29, 27.65], [2.03, 0.15, 27.66], [2.03, 0.15, 25.57], [0.0, 19.27, 25.54], [2.03, 19.29, 25.59], [0.0, 0.15, 25.6], [0.0, 0.15, 23.55], [2.03, 19.26, 23.46], [4.07, 19.27, 23.49], [2.03, 0.15, 23.57], [2.03, 0.18, 21.38], [0.0, 19.31, 21.47], [2.03, 19.3, 21.23], [0.0, 0.12, 21.65], [0.0, 17.16, 31.7], [2.03, 15.04, 31.71], [-0.0, 15.03, 31.93], [2.03, 17.16, 31.73], [2.03, 17.16, 29.71], [4.07, 15.03, 29.69], [2.03, 15.03, 29.75], [-0.0, 17.16, 29.69], [0.0, 17.16, 27.65], [2.03, 15.03, 27.68], [-0.0, 15.04, 27.65], [2.03, 17.16, 27.66], [2.03, 17.17, 25.58], [0.0, 15.05, 25.55], [2.03, 15.03, 25.61], [0.0, 17.16, 25.6], [0.0, 17.17, 23.48], [2.03, 15.06, 23.5], [4.07, 15.04, 23.51], [2.03, 17.16, 23.57], [2.03, 17.18, 21.2], [0.0, 15.06, 21.52], [2.03, 14.91, 21.44], [-0.0, 17.16, 21.54], [0.0, 12.91, 31.7], [2.03, 10.78, 31.71], [-0.0, 10.78, 31.93], [2.03, 12.91, 31.73], [2.03, 12.91, 29.71], [4.07, 10.78, 29.69], [2.03, 10.78, 29.75], [-0.0, 12.91, 29.69], [0.0, 12.91, 27.65], [2.03, 10.78, 27.68], [-0.0, 10.78, 27.65], [2.03, 12.91, 27.66], [2.03, 12.92, 25.59], [0.0, 10.79, 25.56], [2.03, 10.79, 25.62], [0.0, 12.92, 25.6], [0.0, 12.91, 23.51], [2.03, 10.8, 23.54], [4.07, 10.8, 23.53], [2.03, 12.91, 23.57], [2.03, 12.9, 21.48], [4.07, 10.78, 21.46], [2.03, 10.78, 21.44], [0.0, 12.9, 21.53], [0.0, 8.66, 31.7], [2.03, 6.53, 31.71], [-0.0, 6.53, 31.93], [2.03, 8.65, 31.73], [2.03, 8.66, 29.71], [4.07, 6.53, 29.69], [2.03, 6.53, 29.75], [-0.0, 8.66, 29.69], [0.0, 8.66, 27.65], [2.03, 6.53, 27.68], [-0.0, 6.53, 27.65], [2.03, 8.66, 27.66], [2.03, 8.64, 25.59], [0.0, 6.51, 25.54], [2.03, 6.53, 25.6], [0.0, 8.65, 25.6], [0.0, 8.67, 23.55], [2.03, 6.48, 23.48], [4.07, 6.51, 23.49], [2.03, 8.67, 23.6], [2.03, 8.68, 21.6], [0.0, 6.55, 21.48], [2.03, 6.69, 21.42], [0.0, 8.68, 21.6]], "largest_force_eV_per_A": 0.052}, "run_times": ["structure search with the learned potential PET-MAD and D3 (176 atoms): 375 s on 16 vCPUs (AMD EPYC).", "r²SCAN+rVV10 relaxation of a slab in our DFT code, 7 runs (56 to 176 atoms): 69 to 1,246 s each on 16 vCPUs (AMD EPYC).", "r²SCAN+rVV10 single point of a slab in our DFT code, 7 runs (56 to 176 atoms): 62 to 602 s each on 16 vCPUs (AMD EPYC, Intel Xeon)."]}